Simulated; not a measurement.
{"formula": "KNiPO4·H2O", "space_group": "Pmn2_1", "property": "Bader charges", "method": {"name": "r²SCAN+U (U = 2.4 eV on Ni), with Bader's analysis of the density", "program": "our DFT code", "known_error": "In our tests on over 100 crystals, our DFT code's and VASP's mean charges of an element differed by 0.01 e in the median, and by about 0.3 e at most, in perchlorates, where our DFT code's match a calculation with all the electrons."}, "notes": ["Sites are numbered by element in the order of the structure's list, and are given only where an element's atoms differ by 0.05 e or more.", "A Bader charge is not an oxidation state: in a salt it's usually smaller, and in an alloy it also counts how the atoms share the space.", "Our own script averages the atoms' charges, and gives any maximum of the density on a bond between two like atoms of a non-metal or metalloid to those atoms.", "The remaining notes are on the crystal's structure and ground state.", "In our tests on oxides of divalent Mn or Ni, the gap in r²SCAN with a U was mostly too narrow, by up to 1.8 eV.", "r²SCAN+U can choose the wrong magnetic order, or give one to a crystal that really has none."], "values": {"mean_charges_e": {"K": 0.88, "Ni": 1.39, "H": 0.63, "P": 3.85, "O": -1.48}, "charges_of_unlike_sites_e": {"O1": -1.24, "O2": -1.54, "O3": -1.58, "O4": -1.51}, "mean_basin_volumes_Å3": {"K": 19.5, "Ni": 8.9, "H": 1.6, "P": 2.8, "O": 14.6}}, "structure": {"cell": {"a": 5.544, "b": 8.208, "c": 4.723}, "sites": [["K", "2a", 0, 0.0459, 0], ["Ni", "2a", 0, 0.4837, 0.1341], ["H", "4b", 0.1403, 0.308, 0.5515], ["P", "2a", 0, 0.7104, 0.5596], ["O", "2a", 0, 0.2911, 0.4296], ["O", "2a", 0, 0.6814, 0.8792], ["O", "2a", 0, 0.8916, 0.4966], ["O", "4b", 0.2221, 0.6243, 0.4155]], "relaxed_in": "r²SCAN+U (U = 2.4 eV on Ni)", "starting_structure": "a calculated one from the Materials Project"}, "ground_state": {"method": "r²SCAN+U", "program": "our DFT code", "energy_above_hull_meV_per_atom": 0, "magnetic_order": "antiferromagnetic"}, "run_times": {"this_property": ["Our DFT code, r²SCAN+U single point with Bader charges (40 atoms, 96 k-points, spin-polarised): 1.8 min on 16 vCPUs (AMD EPYC)."]}}